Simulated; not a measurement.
{"formula": "ZrGe3", "space_group": "Cmcm", "property": "Bader charges", "method": {"name": "r²SCAN, with Bader's analysis of the density", "program": "our DFT code", "known_error": "In our tests on over 100 crystals, our DFT code's and VASP's mean charges of an element differed by 0.01 e in the median, and by about 0.3 e at most, in perchlorates, where our DFT code's match a calculation with all the electrons."}, "notes": ["Sites are numbered by element in the order of the structure's list, and are given only where an element's atoms differ by 0.05 e or more.", "A Bader charge is not an oxidation state: in a salt it's usually smaller, and in an alloy it also counts how the atoms share the space.", "Our own script averages the atoms' charges, and gives any maximum of the density on a bond between two like atoms of a non-metal or metalloid to those atoms.", "Electrons between the atoms, as in an electride, count as an atom's unless the density has a maximum there."], "values": {"mean_charges_e": {"Zr": 1.47, "Ge": -0.49}, "charges_of_unlike_sites_e": {"Ge1": -0.89, "Ge2": -0.29, "Ge3": -0.29}, "mean_basin_volumes_Å3": {"Zr": 14.6, "Ge": 19.6}}, "structure": {"cell": {"a": 3.867, "b": 19.774, "c": 3.842}, "sites": [["Zr", "4c", 0, 0.0833, 0.25], ["Ge", "4c", 0, 0.4562, 0.25], ["Ge", "4c", 0, 0.6878, 0.25], ["Ge", "4c", 0, 0.8122, 0.25]], "relaxed_in": "r²SCAN", "starting_structure": "a calculated one from the Alexandria database"}, "ground_state": {"method": "r²SCAN", "program": "our DFT code", "energy_above_hull_meV_per_atom": 99, "magnetic_order": "none"}, "run_times": {"this_property": ["Our DFT code, r²SCAN single point with Bader charges (8 atoms, 640 k-points): 31 s on 4 vCPUs (AMD EPYC)."]}}